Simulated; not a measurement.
{"material": "amorphous SiO₂/largely crystalline HfO₂ with an oxide layer of 50% Ca and 50% Y", "family": "dipole layers between amorphous silica and largely crystalline hafnia", "design": {"dopant": "Ca", "codopant": "Y", "share": 50}, "added_cations_1e14_per_cm2": {"Ca": 3.63, "Y": 3.63}, "method": "Learned potentials made this structure. NEP89 quenched the two films, and PET-MAD relaxed them, and then, with every mass set to 25 u, melted the middle of the stack at 5000 K, held it at 3200 K for 4.5 ps, cooled it to 1400 K in 9 ps and then to 100 K, and relaxed it. r²SCAN at 500 eV (PAW, Γ point, dipole correction) then relaxed it for up to 12 steps, towards 0.12 eV/Å. Atoms tagged 0 stayed where the potentials put them, and those tagged 2 moved as one body. The undoped stacks' and crystalline oxides' values were calculated beforehand in the DFT code, with the same PAW files. A threshold shift is the vacuum step of a blank, which is the same stack with a layer of HfO₂, less this stack's.", "check_against_measurements": "This method missed its check: for six elements, differences between mean shifts were 0.32 V off, where 0.25 was allowed and predicting no change gives 0.44. That supports a large change's direction, and not its size. The other quantities are unchecked. No measured shift was compared for Ca. Measured with Y alone, in other stacks: −0.14 V for 0.1 nm of its oxide, and −0.22 V for 0.7 nm (Zheng et al., IEEE Transactions on Electron Devices, 2022).", "limits": "There is no silicon channel, gate metal or fixed charge, and the layer was put at the interface by hand. The potentials have no explicit long-range electrostatics. PET-MAD's energies favour large dipoles more than r²SCAN's do, so it probably exaggerates differences between layers. The slab's free faces can set its gap. The melt's height is fixed by an assumed volume for each oxide, which the added thickness mostly repeats.", "note": "This is one small glass. Its step scatters from glass to glass by 0.6 to 1.2 V, depending on the layer, so only the mean of many is a prediction. A state's shares are as the DFT code divides it among the atoms, and another division would give other shares.", "zero_of_the_shifts": "The blank only adds HfO₂ to HfO₂, which should shift nothing, yet its vacuum step lies 0.26 ± 0.05 V from that of the stack with no layer, for an unknown cause. So the zero of these shifts is unsure by about that much, and those from the blank were mostly more negative than the measured ones.", "threshold_shift_of_all_cells_V": {"mean": -0.735, "standard_error": 0.08, "cells": 128, "mean_from_the_stack_with_no_layer": -0.47}, "r2SCAN": {"vacuum_step_hafnia_less_silica_eV": -1.306, "slab_gap_eV": 4.108, "highest_filled_state_shares": {"Si": 0.04, "O": 0.94, "Hf": 0.0, "Ca": 0.02, "Y": 0.0}, "lowest_empty_state_shares": {"Si": 0.0, "O": 0.45, "Hf": 0.54, "Ca": 0.0, "Y": 0.01}, "threshold_shift_V": -1.096, "largest_force_left_eV_per_angstrom": 0.412, "dopants": {"Ca": {"effective_coordination_number": 4.38, "oxygen_bond_angstrom": 2.326, "share_of_its_oxygens_on_Si": 0.56, "share_of_its_oxygens_on_Hf": 0.5}, "Y": {"effective_coordination_number": 5.1, "oxygen_bond_angstrom": 2.231, "share_of_its_oxygens_on_Si": 0.48, "share_of_its_oxygens_on_Hf": 0.71}}, "Si_O_Si_bridges": 37, "oxygens_on_one_Si": 22, "O_O_bonds": 0}, "structure_from_the_learned_potentials": {"cell_angstrom": [10.5, 10.5, 29.0], "elements": "Si O O O O O Si Si Si O O Si O O O O Si O Si O O Si Si O O O Si O O Si O O Si Si O Si O Si O O Si Si Si O O O O O Si O O O O O O O O O Si O O O Si O Si O Si O O O Si O Hf Hf Hf O O O O O O O O O O O O Hf Hf Hf O O Hf Hf Hf O Hf Hf O Hf Hf O O O O O Hf O O O Hf Hf O Hf O O O Hf O Hf O O O O O O O O Hf O O O O O O Hf Hf Hf O Hf O O O O O Ca Y Y Ca O Ca O O Y O O Y O Ca O O O", "tags": "111000101110100101011000000101000111100011001001010100101011011010010101222211222112211111121122212121211122111121112212211112222212212122211122111111111111111111", "positions_angstrom": [[9.452, 6.975, 12.947], [9.011, 5.118, 9.856], [0.678, 0.909, 12.648], [1.648, 9.165, 5.645], [3.771, 7.743, 5.267], [7.476, 1.032, 5.908], [1.232, 1.227, 14.179], [8.667, 5.42, 8.322], [5.848, 7.187, 13.046], [2.136, 2.59, 14.306], [6.086, 3.832, 10.862], [5.131, 8.196, 6.054], [9.191, 2.323, 11.596], [7.151, 5.95, 8.202], [3.136, 3.356, 7.211], [6.71, 8.511, 12.656], [9.757, 3.975, 6.299], [8.758, 7.608, 11.563], [4.71, 3.02, 7.183], [4.036, 2.276, 11.049], [1.902, 4.308, 9.402], [0.182, 9.459, 6.261], [2.316, 7.725, 5.964], [6.136, 0.165, 7.931], [9.752, 8.157, 5.924], [8.655, 4.036, 7.488], [6.038, 0.501, 6.371], [2.189, 10.464, 14.47], [9.465, 2.635, 5.494], [3.411, 3.156, 15.192], [4.958, 1.707, 6.245], [1.26, 6.576, 5.544], [10.224, 6.617, 6.109], [3.361, 7.376, 11.479], [6.517, 5.601, 13.093], [5.463, 2.454, 10.292], [5.062, 7.39, 14.4], [5.891, 5.716, 7.213], [1.317, 1.88, 8.512], [0.708, 3.971, 7.016], [6.038, 10.338, 9.537], [5.96, 4.506, 14.213], [0.189, 0.71, 8.671], [9.818, 6.382, 7.68], [6.684, 3.092, 14.056], [0.458, 9.828, 7.837], [9.933, 0.17, 5.546], [6.508, 1.226, 10.312], [9.016, 1.282, 6.262], [4.272, 4.342, 14.322], [6.062, 6.858, 6.039], [0.083, 0.393, 10.247], [9.345, 1.273, 7.882], [4.539, 5.926, 8.104], [3.292, 7.528, 9.869], [2.402, 7.455, 7.574], [8.78, 10.197, 12.052], [9.585, 5.311, 5.371], [9.826, 0.885, 11.655], [2.44, 6.109, 11.808], [4.741, 8.423, 7.625], [2.939, 8.744, 12.24], [7.833, 8.95, 11.549], [5.104, 2.772, 8.727], [5.133, 1.297, 18.894], [5.697, 9.625, 5.548], [1.774, 3.389, 8.081], [9.671, 5.427, 12.547], [5.662, 4.224, 6.613], [4.894, 6.919, 11.741], [3.788, 7.325, 8.381], [7.186, 9.265, 10.092], [4.433, 4.508, 23.293], [7.933, 9.761, 23.311], [6.183, 1.844, 22.196], [7.933, 0.729, 21.918], [9.759, 6.746, 20.077], [8.768, 8.801, 17.368], [6.184, 8.466, 23.68], [4.434, 3.255, 21.708], [7.937, 8.51, 21.726], [6.19, 0.948, 17.679], [4.475, 2.0, 15.529], [6.181, 5.656, 23.725], [6.18, 0.41, 23.732], [4.232, 10.484, 19.18], [1.382, 9.722, 18.473], [1.801, 8.571, 13.94], [1.934, 8.493, 17.118], [8.239, 8.098, 19.297], [9.055, 0.946, 17.55], [4.433, 0.728, 21.911], [9.246, 10.184, 16.031], [1.219, 6.13, 19.543], [4.432, 9.762, 23.308], [0.932, 0.729, 21.912], [0.933, 4.51, 23.298], [7.133, 4.847, 17.403], [4.435, 8.508, 21.724], [4.569, 8.542, 19.508], [7.931, 4.508, 23.296], [9.354, 9.808, 19.735], [2.683, 0.412, 23.729], [5.881, 6.911, 20.075], [9.168, 4.863, 16.705], [0.949, 6.922, 17.724], [2.684, 7.098, 22.205], [9.679, 3.216, 23.671], [6.259, 1.554, 20.085], [2.823, 3.909, 16.52], [2.402, 3.222, 18.548], [0.658, 0.721, 19.471], [9.686, 8.469, 23.681], [7.909, 0.62, 19.232], [5.122, 5.448, 17.903], [3.865, 8.051, 17.628], [7.934, 5.984, 21.913], [9.682, 1.847, 22.2], [6.886, 4.238, 19.326], [9.684, 7.099, 22.206], [2.685, 5.657, 23.726], [2.272, 1.807, 20.057], [9.466, 1.902, 20.01], [1.028, 1.898, 17.85], [2.807, 7.4, 20.065], [2.684, 3.217, 23.664], [0.928, 3.256, 21.714], [9.684, 0.412, 23.733], [2.683, 1.845, 22.194], [7.932, 3.256, 21.711], [7.599, 0.228, 15.132], [9.683, 5.657, 23.726], [0.934, 5.981, 21.912], [2.956, 4.866, 19.624], [0.933, 8.507, 21.724], [6.462, 1.708, 15.725], [0.933, 9.763, 23.307], [6.184, 7.099, 22.204], [6.182, 3.214, 23.665], [5.04, 4.954, 19.779], [0.58, 4.352, 18.851], [7.587, 2.961, 16.726], [4.434, 5.981, 21.907], [2.683, 8.469, 23.678], [4.41, 2.739, 18.686], [0.557, 5.749, 10.601], [9.492, 6.932, 16.368], [8.092, 4.144, 11.64], [9.008, 4.328, 20.052], [4.564, 9.993, 9.99], [2.945, 0.354, 11.034], [7.865, 6.611, 17.987], [6.676, 9.346, 19.35], [9.903, 2.88, 16.765], [0.39, 8.902, 15.672], [2.466, 7.4, 15.344], [4.246, 6.318, 16.07], [0.368, 7.776, 12.934], [3.75, 4.54, 10.771], [8.761, 7.23, 14.372], [6.239, 5.236, 15.627], [10.434, 1.316, 15.172]]}, "structure_after_r2SCAN": {"cell_angstrom": [10.5, 10.5, 29.0], "elements": "Si O O O O O Si Si Si O O Si O O O O Si O Si O O Si Si O O O Si O O Si O O Si Si O Si O Si O O Si Si Si O O O O O Si O O O O O O O O O Si O O O Si O Si O Si O O O Si O Hf Hf Hf O O O O O O O O O O O O Hf Hf Hf O O Hf Hf Hf O Hf Hf O Hf Hf O O O O O Hf O O O Hf Hf O Hf O O O Hf O Hf O O O O O O O O Hf O O O O O O Hf Hf Hf O Hf O O O O O Ca Y Y Ca O Ca O O Y O O Y O Ca O O O", "tags": "111000101110100101011000000101000111100011001001010100101011011010010101222211222112211111121122212121211122111121112212211112222212212122211122111111111111111111", "positions_angstrom": [[9.428, 6.873, 12.916], [9.015, 5.087, 9.846], [0.934, 0.756, 12.694], [1.648, 9.165, 5.645], [3.771, 7.743, 5.267], [7.476, 1.032, 5.908], [1.432, 1.461, 14.162], [8.667, 5.42, 8.322], [5.883, 7.526, 12.954], [2.276, 2.84, 14.026], [6.044, 3.915, 10.874], [5.131, 8.196, 6.054], [9.448, 2.316, 11.699], [7.151, 5.95, 8.202], [3.136, 3.356, 7.211], [6.789, 8.808, 12.565], [9.757, 3.975, 6.299], [8.733, 7.576, 11.56], [4.71, 3.02, 7.183], [4.093, 2.219, 11.045], [1.906, 4.269, 9.433], [0.182, 9.459, 6.261], [2.316, 7.725, 5.964], [6.136, 0.165, 7.931], [9.752, 8.157, 5.924], [8.655, 4.036, 7.488], [6.038, 0.501, 6.371], [2.298, 10.729, 14.778], [9.465, 2.635, 5.494], [3.518, 3.588, 14.839], [4.958, 1.707, 6.245], [1.26, 6.576, 5.544], [10.224, 6.617, 6.109], [3.305, 7.536, 11.425], [6.576, 5.982, 12.931], [5.491, 2.518, 10.279], [5.186, 7.761, 14.343], [5.891, 5.716, 7.213], [1.317, 1.88, 8.512], [0.708, 3.971, 7.016], [6.223, 10.415, 9.546], [5.94, 4.829, 13.897], [0.189, 0.71, 8.671], [9.818, 6.382, 7.68], [6.812, 3.49, 13.685], [0.458, 9.828, 7.837], [9.933, 0.17, 5.546], [6.625, 1.356, 10.277], [9.016, 1.282, 6.262], [4.292, 4.546, 13.672], [6.062, 6.858, 6.039], [0.202, 0.384, 10.254], [9.345, 1.273, 7.882], [4.539, 5.926, 8.104], [3.26, 7.675, 9.821], [2.402, 7.455, 7.574], [9.042, 10.159, 12.116], [9.585, 5.311, 5.371], [10.039, 0.865, 11.698], [2.446, 6.23, 11.746], [4.741, 8.423, 7.625], [2.764, 8.951, 12.035], [8.0, 9.028, 11.515], [5.104, 2.772, 8.727], [5.278, 2.062, 18.6], [5.697, 9.625, 5.548], [1.774, 3.389, 8.081], [9.659, 5.33, 12.505], [5.662, 4.224, 6.613], [4.846, 7.252, 11.741], [3.788, 7.325, 8.381], [7.483, 9.442, 10.032], [4.626, 5.325, 22.973], [8.126, 10.577, 22.992], [6.375, 2.66, 21.877], [8.126, 1.545, 21.599], [9.928, 7.546, 19.715], [8.888, 9.416, 17.194], [6.377, 9.283, 23.361], [4.627, 4.072, 21.388], [8.129, 9.327, 21.406], [6.374, 1.686, 17.432], [4.588, 2.49, 15.3], [6.373, 6.472, 23.406], [6.372, 1.226, 23.413], [4.354, 11.255, 18.867], [1.382, 10.583, 17.862], [1.532, 8.956, 13.645], [2.175, 9.381, 16.601], [8.265, 8.762, 19.043], [9.201, 1.639, 17.321], [4.626, 1.544, 21.591], [9.318, 10.77, 15.857], [1.427, 6.984, 19.219], [4.625, 10.579, 22.988], [1.125, 1.546, 21.592], [1.125, 5.326, 22.979], [7.175, 5.477, 17.1], [4.628, 9.324, 21.405], [4.746, 9.333, 19.162], [8.124, 5.325, 22.977], [9.487, 10.539, 19.467], [2.875, 1.229, 23.409], [6.142, 7.723, 19.779], [9.299, 5.437, 16.99], [1.244, 7.757, 17.4], [2.877, 7.915, 21.886], [9.872, 4.033, 23.352], [6.382, 2.322, 19.8], [2.977, 4.545, 16.054], [2.536, 3.984, 18.272], [0.76, 1.472, 19.088], [9.878, 9.285, 23.362], [8.07, 1.362, 19.027], [5.271, 6.311, 17.676], [3.981, 8.867, 17.289], [8.126, 6.8, 21.593], [9.875, 2.663, 21.881], [6.974, 4.914, 18.988], [9.877, 7.916, 21.887], [2.877, 6.474, 23.406], [2.403, 2.562, 19.703], [9.649, 2.68, 19.7], [1.107, 2.753, 17.53], [3.04, 8.195, 19.767], [2.877, 4.033, 23.344], [1.121, 4.073, 21.395], [9.877, 1.228, 23.413], [2.876, 2.662, 21.875], [8.125, 4.073, 21.392], [7.682, 0.738, 14.926], [9.875, 6.473, 23.407], [1.127, 6.798, 21.592], [3.189, 5.665, 19.272], [1.126, 9.324, 21.405], [6.579, 2.252, 15.461], [1.126, 10.58, 22.988], [6.376, 7.916, 21.885], [6.374, 4.031, 23.346], [5.201, 5.778, 19.534], [0.856, 5.189, 18.658], [7.746, 3.63, 16.245], [4.627, 6.798, 21.588], [2.876, 9.286, 23.359], [4.542, 3.469, 18.308], [0.56, 5.771, 10.54], [9.669, 7.506, 16.328], [8.116, 4.028, 11.633], [9.21, 5.091, 19.563], [4.819, 9.952, 10.08], [3.006, 0.342, 10.672], [7.848, 7.302, 17.672], [6.794, 10.132, 19.076], [9.955, 3.505, 16.353], [0.185, 9.348, 15.242], [2.472, 7.968, 14.999], [4.162, 6.824, 15.902], [0.35, 7.652, 12.859], [3.682, 4.453, 11.16], [8.796, 7.069, 14.373], [5.922, 5.351, 15.424], [10.547, 1.785, 14.942]]}, "run_times": ["melt and quench of 2 cells with the learned potential PET-MAD, 64 runs (162 atoms): 2,284 to 5,014 s each on 4 vCPUs (AMD EPYC, Intel Xeon).", "r²SCAN relaxation, 128 runs (162 atoms): 101 to 951 s each on 16 vCPUs (AMD EPYC, Intel Xeon).", "HSE06 single point, 4 runs (162 atoms): 421 to 576 s each on 16 vCPUs (AMD EPYC)."]}